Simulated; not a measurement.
{"formula": "VAs3O9", "space_group": "Cc", "property": "refractive index and optical absorption", "method": {"name": "r²SCAN+U by independent particles, moved to HSE06's gap, without excitons, local fields, phonons or spin–orbit coupling", "program": "dft", "known_error": "We have no test on magnets, and in our tests on 54 other crystals with direct gaps over 1.2 eV, it missed the refractive index measured below the gap by 3% on average."}, "notes": ["In a magnet one shift for all transitions is crude, and those within an ion's own shell, which colour many such crystals, are missing.", "The onsets share the error of HSE06's gap. In our tests on seven magnetic oxides of Ti or V, HSE06's gap was 0.9 to 2.2 eV wider than the measured one.", "Coordinates of k are in the reciprocal axes of the conventional cell.", "The remaining notes are on the crystal's structure and ground state.", "In our tests on oxides, the gap in r²SCAN with a U missed measured ones by 0.5 eV on average, and was about as often too wide as too narrow.", "r²SCAN+U can choose the wrong magnetic order, or give one to a crystal that really has none."], "caution": "Some of these results are doubtful; see the notes after them.", "values": {"refractive_index_at_long_wavelengths": 1.78, "electronic_permittivity": 3.16, "refractive_index_at_589_nm": 1.81, "refractive_index_at_589_nm_by_polarisation": {"along b": 1.79, "nearly perpendicular to the ab plane": 1.81, "at 3° from a": 1.83}, "birefringence_at_long_wavelengths": 0.035, "birefringence_at_589_nm": 0.037, "abbe_number": 34, "onset_of_direct_absorption_at_1_per_μm_eV": 3.62, "onset_above_band_gap_eV": 0.24, "onset_of_direct_absorption_at_10_per_μm_eV": 5.55, "direct_absorption_at_589_nm_per_μm": 0, "efficiency_of_an_ideal_solar_cell_0.5_μm_thick_by_direct_absorption_percent": 0.6}, "structure": {"cell": {"a": 13.674, "b": 6.703, "c": 9.807, "beta": 127.45}, "sites": [["V", "4a", 0, 0.2334, 0], ["As", "4a", 0.1306, 0.4193, 0.8174], ["As", "4a", 0.2605, 0.0446, 0.7709], ["As", "4a", 0.3684, 0.3974, 0.6806], ["O", "4a", 0.0184, 0.3356, 0.8185], ["O", "4a", 0.0993, 0.4659, 0.1458], ["O", "4a", 0.1371, 0.0359, 0.0849], ["O", "4a", 0.2215, 0.4155, 0.4867], ["O", "4a", 0.2352, 0.2272, 0.8732], ["O", "4a", 0.35, 0.1132, 0.4276], ["O", "4a", 0.3558, 0.1563, 0.7323], ["O", "4a", 0.3766, 0.4541, 0.3209], ["O", "4a", 0.4851, 0.3945, 0.6724]], "relaxed_in": "r²SCAN+U (U = 1 eV on V)", "starting_structure": "a calculated one from the Alexandria database"}, "ground_state": {"method": "r²SCAN+U", "program": "dft", "energy_above_hull_meV_per_atom": 34, "magnetic_order": "antiferromagnetic"}, "notes_on_the_results": {"notes": ["Every transition is moved up by 1.59 eV, which makes the least direct gap 3.43 eV, as in HSE06. The band gap in HSE06 is 3.38 eV, and without phonons nothing is absorbed between the two.", "The transition across r²SCAN+U's least direct gap, at the zone-boundary point k = (0, 0, 0.5), is weak: its Kane energy 2|p|²/m is 0.01 eV, as a mean over polarisations. No transition at that point up to 3.0 eV higher has a mean Kane energy of 1 eV.", "Some polarisation reaches 1 per μm at 3.46 eV, but from 3.68 to 4.08 eV none does, and only at 4.16 eV do they all. The first polarisation lies at 18° from a and the last nearly perpendicular to the bc plane, 49° apart. In between, the strongest absorption falls back to 0.10 per μm, at 3.74 eV.", "Up to 10 eV, the mean ε₂, smoothed by 0.1 eV, has peaks of 0.53 at 4.5 eV and 3.2 at 8.4 eV.", "A weaker band lies below the main absorption, and the onset at 1 per μm may be either's."]}, "run_times": {"this_property": ["HSE06 single point with band energies (26 atoms, 3×3×3 k-mesh, bands at 5 k-points, spin-polarised): 2.2 min on 16 vCPUs (AMD EPYC).", "r²SCAN+U single point with independent-particle optics (26 atoms, 144 k-points, 199 bands, k·p interpolation between the k-points, spin-polarised): 3.9 min on 16 vCPUs (AMD EPYC).", "r²SCAN+U single point with independent-particle optics (26 atoms, 144 k-points, 1 k-point for the optics, 47 empty bands, spin-polarised): 4.0 min on 16 vCPUs (AMD EPYC).", "Together these used 2.7 vCPU-hours."]}}